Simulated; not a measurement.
{"formula": "Zr2Pd2AlSb", "space_group": "I-42d", "property": "band gap", "method": {"name": "HSE06, without phonons or spin–orbit coupling, but for the values that name the coupling", "program": "dft", "known_error": "In our tests on nine compounds of Pd, Pt or Ir without moments, none an oxide, fluoride or chloride, HSE06 missed the measured gap by 0.3 eV on average, either way."}, "notes": ["The change that spin–orbit coupling makes to the gap is from HSE06 made self-consistent with it."], "values": {"band_gap_eV": 0.81, "gap_type": "direct", "valence_top_at": "Γ", "conduction_bottom_at": "Γ", "least_direct_gap_eV": 0.81, "band_gap_with_spin_orbit_eV": 0.78, "least_direct_gap_with_spin_orbit_eV": 0.78}, "structure": {"cell": {"a": 6.278, "c": 12.566}, "sites": [["Zr", "8c", 0, 0, 0.2456], ["Pd", "8d", 0.2413, 0.25, 0.125], ["Al", "4a", 0, 0, 0], ["Sb", "4b", 0, 0, 0.5]], "relaxed_in": "r²SCAN", "starting_structure": "a calculated one from the Open Quantum Materials Database"}, "ground_state": {"method": "r²SCAN", "program": "dft", "energy_above_hull_meV_per_atom": 18, "band_gap_eV": 0.69, "band_gap_with_spin_orbit_eV": 0.66, "magnetic_order": "none"}, "run_times": {"this_property": ["HSE06 single point with band energies (12 atoms, 75 k-points, bands at 7 k-points): 45 s on 16 vCPUs (AMD EPYC).", "HSE06 single point (12 atoms, 16 k-points): 12 s on 16 vCPUs (AMD EPYC).", "HSE06+SOC single point (12 atoms, 16 k-points): 70 s on 16 vCPUs (AMD EPYC).", "Together these used 34 vCPU-minutes."]}}